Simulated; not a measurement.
{"formula": "LaIr2Zn5", "space_group": "Immm", "property": "plasma frequency and Fermi velocity", "method": {"name": "r²SCAN", "program": "The DFT code and BoltzTraP2 26.3.1", "known_error": "In our tests on 28 metals, its plasma frequencies missed the measured ones by 13% in the median and were mostly too high, most of all in the magnets Fe and FeSn, at 1.7 and 2.6 times the measured."}, "notes": ["BoltzTraP2 interpolated the bands from 645 irreducible k-points. The sums over the Fermi surface are at 300 K, without spin–orbit coupling. The plasma frequency is Drude's, unscreened. All electrons are taken to have one mean free path λ, which isn't calculated. Correlations that make electrons heavier are left out."], "values": {"plasma_frequency_eV": 4.47, "rms_fermi_velocity_1e5_m_per_s": 6.47, "resistivity_times_mean_free_path_1e-16_ohm_m2": 16.6, "lowest_plasma_frequency_eV": 3.8, "highest_plasma_frequency_eV": 5.1, "resistivity_times_mean_free_path_along_best_axis_1e-16_ohm_m2": 12.0, "resistivity_times_mean_free_path_along_worst_axis_1e-16_ohm_m2": 24.2}, "structure": {"cell": {"a": 4.059, "b": 7.485, "c": 9.44}, "sites": [["La", "2a", 0, 0, 0], ["Ir", "4j", 0.5, 0, 0.2402], ["Zn", "2d", 0.5, 0, 0.5], ["Zn", "8l", 0, 0.1796, 0.339]], "relaxed_in": "r²SCAN", "starting_structure": "a calculated one from the Alexandria database"}, "ground_state": {"method": "r²SCAN", "program": "dft", "energy_above_hull_meV_per_atom": 72, "magnetic_order": "none"}, "notes_on_the_results": {"notes": ["The plasma frequency is 5.10 eV along a, 4.43 along c and 3.80 along b, with a root mean square of 4.47. On their own k-mesh, these sums have 0.33 states per eV and atom at the Fermi level.", "The resistivity times λ is 12.0 × 10⁻¹⁶ Ω m² along a, 17.8 along c and 24.2 along b, with a harmonic mean of 16.6."]}, "run_times": {"this_property": ["r²SCAN single point with band energies (8 atoms, 360 k-points, bands at 98 k-points): 19 s on 4 vCPUs (AMD EPYC).", "r²SCAN single point with band energies, 4 runs (8 atoms, 360 k-points): from 10 s (bands at 244 k-points) to 14 s (bands at 320 k-points) on 16 vCPUs (AMD EPYC), summing to 50 s.", "BoltzTraP2, band interpolation and Boltzmann transport, 3 runs (8 atoms): from 7 s (5 bands, 98 irreducible k-points) to 9 s (5 bands, 645 irreducible k-points) on 4 vCPUs (Intel Xeon), summing to 25 s.", "Together these used 16 vCPU-minutes."]}}